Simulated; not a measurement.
{"formula": "Pb3MnBr8", "space_group": "C222", "property": "effective masses", "method": {"name": "r²SCAN+U+rVV10 without spin–orbit coupling or phonons, as the bare bands' conductivity masses, averaged over each edge's carriers at 300 K", "program": "The DFT code and BoltzTraP2 26.3.1", "known_error": "We have no test on magnets, whose masses depend strongly on the functional and the U."}, "notes": ["A carrier's mass is the harmonic mean over directions.", "The distance to the next band is the least at one k-point, among the states within 0.1 eV of the edge.", "A density-of-states mass is that of one band with both spins which would hold as many carriers.", "Spin–orbit coupling on its heavy atoms can change the masses markedly.", "The moments are held in their order, which a real crystal may have lost at 300 K. Another order, even of nearly the same energy, can halve or double a heavy mass.", "These masses can depend strongly on the U, and with the same U two codes differed by a quarter in one of our tests. Real carriers in such a crystal may hop as small polarons, which are left out.", "Coordinates of k are in the reciprocal axes of the conventional cell.", "The remaining notes are on the crystal's structure and ground state.", "In our tests on five chlorides and bromides, the gap in r²SCAN with a U was up to 1.5 eV too narrow.", "With spin–orbit coupling a gap in r²SCAN+U+rVV10 is usually too narrow, so it needn't be nearer the real one than the gap without.", "r²SCAN+U+rVV10 can choose the wrong magnetic order, or give one to a crystal that really has none."], "caution": "The crystal's structure or ground state is in some doubt; see the notes after the results.", "values": {"electron_mass_mₑ": 0.36, "electron_masses_by_direction_mₑ": {"along c": 0.24, "along a": 0.28, "along b": 1.9}, "electron_density_of_states_mass_mₑ": 0.49, "effective_density_of_conduction_states_at_300_K_per_cm3": 8.7e+18, "conduction_bottom_at": "zone-boundary point k = (0, 1, 0)", "distance_to_the_next_conduction_band_of_its_spin_eV": 0.12, "distance_to_the_conduction_bottom_of_the_other_spin_eV": 0.0, "hole_mass_mₑ": 0.41, "hole_masses_by_direction_mₑ": {"along c": 0.27, "along a": 0.28, "along b": 10}, "hole_density_of_states_mass_mₑ": 0.52, "effective_density_of_valence_states_at_300_K_per_cm3": 9.5e+18, "valence_top_at": "Γ", "distance_to_the_next_valence_band_of_its_spin_eV": 0.48, "distance_to_the_valence_top_of_the_other_spin_eV": 0.07}, "structure": {"cell": {"a": 8.373, "b": 11.845, "c": 8.491}, "sites": [["Pb", "2a", 0, 0, 0], ["Pb", "4k", 0.25, 0.25, 0.746], ["Mn", "2d", 0, 0, 0.5], ["Br", "4g", 0, 0.2565, 0], ["Br", "4h", 0, 0.2276, 0.5], ["Br", "8l", 0.2335, -0.004, 0.7253]], "relaxed_in": "r²SCAN+U+rVV10 (U = 1.7 eV on Mn)", "starting_structure": "a calculated one from the Alexandria database"}, "ground_state": {"method": "r²SCAN+U+rVV10", "program": "dft", "energy_above_hull_meV_per_atom": 60, "magnetic_order": "ferromagnetic", "kind_of_order_is_decided_in_this_method": false}, "notes_on_the_results": {"notes": ["The remaining notes are on the crystal's structure and ground state.", "The magnetic order is undecided, since the lowest states are too close to rank with confidence. The spins lie 7.3 Å or more apart and hardly couple, so they would be paramagnetic at all but the lowest temperatures."]}, "run_times": {"this_property": ["r²SCAN+U+rVV10 single point with band energies, 6 runs (12 atoms, 128 k-points, spin-polarised): from 19 s (bands at 32 k-points) to 94 s (bands at 320 k-points) on 16 vCPUs, summing to 5.9 min.", "BoltzTraP2, band interpolation and Boltzmann transport (12 atoms, 6 bands, 679 irreducible k-points): 10 s on 4 vCPUs (AMD EPYC).", "Together these used 96 vCPU-minutes."]}}